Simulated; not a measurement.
{"formula": "MgFeIn4", "space_group": "Pmma", "property": "magnetocrystalline anisotropy and orbital moments", "method": {"name": "r²SCAN with spin–orbit coupling, in the projected form, by second variation, summed by tetrahedra", "program": "dft", "known_error": "On 20 ferromagnetic metals in our tests, given their measured structures and orders, it had the measured easy direction for 16 and the anisotropy constant within a factor of two for 10, but another order can reverse its sign. r²SCAN has no unique form for spins that can tilt. On 60 random magnets with small cells, in the DFT code but with smearing, older PAW data and coarser k-meshes, the spin–orbit part in its multicollinear form, which we trust less, differed from the projected form's by a median of 21%, and had the other sign for 6. In the projected form, second variation came within 10% of self-consistent runs for 56 of the 58 of those that had both."}, "notes": ["The anisotropy is for 0 K, and includes the dipolar energy. We haven't tested the orbital moments against measurements.", "An element's sites are numbered as they come in the structure.", "The remaining notes are on the crystal's structure and ground state.", "r²SCAN puts the magnetic metals Cr, Fe and Co too low in energy beside many of their compounds, so one that has been made can seem unstable, most of all where that element is among its competing phases.", "r²SCAN can give a metal moments that are too large, or that the real one lacks, and can choose the wrong order."], "caution": "The crystal's structure or ground state is in some doubt; see the notes after the results.", "structure": {"cell": {"a": 9.065, "b": 3.984, "c": 7.331}, "sites": [["Mg", "2e", 0.25, 0, 0.4296], ["Fe", "2e", 0.25, 0, 0.8138], ["In", "2a", 0, 0, 0], ["In", "2f", 0.25, 0.5, 0.0994], ["In", "4j", 0.0682, 0.5, 0.6796]], "relaxed_in": "r²SCAN", "starting_structure": "a guess, made by putting other elements into a known structure and scaling its cell"}, "values": {"anisotropy_constant_MJ_per_m3": 0.099, "anisotropy_energy_meV_per_magnetic_atom": 0.081, "easy_axis": "c", "hard_axis": "b", "direction_is_clear_of_the_k_point_error": true, "orbital_moments_μB": {"spins along c": {"Fe": 0.073, "In2": 0.002}, "spins along a": {"Fe": 0.067, "In2": -0.002}}}, "ground_state": {"method": "r²SCAN", "program": "dft", "energy_above_hull_meV_per_atom": 115, "magnetic_order": "antiferromagnetic"}, "notes_on_the_results": {"notes": ["In the calculated order, spins are parallel out to 3.98 Å, and opposed in all of the Fe–Fe pairs at 5.29 Å and in all at 6.46 Å. The real crystal's pattern can be another.", "Spin–orbit coupling is added to the collinear state by second variation. In r²SCAN the spin moments within atomic spheres are Fe ±2.44 μB.", "The easiest direction is c. Spins along a cost 0.081 meV per magnetic atom more, and along b, the hardest, 0.238. The barrier between the first two is K = 0.099 MJ/m³, to within about 0.045 from the k-points and how they are summed.", "In meV per magnetic atom, the energy along a less that along c is made of +0.080 from spin–orbit coupling in second variation with smearing, −0.004 from removing the smearing and +0.005 from the dipolar fields between the atoms (without a sample's shape). Half the change in each element's spin–orbit energy is Mg +0.001, Fe +0.078, In +0.012. That splits what two elements cause together equally between them, and would add up to the first part if second order were exact.", "Orbital moments are means over a site's atoms, projected on orthogonalised (Löwdin) atomic orbitals, in second variation, and positive where parallel to the atom's spin.", "The dipolar part is summed over the spin density of the run without spin–orbit coupling. It leaves out each atom's field on itself, taking an atom to be all the points that lie nearest to it.", "In its projected form, r²SCAN sees the spin density only along the direction that is being tested, so a tilt of the spins away from that direction has no exchange field.", "The finest k-mesh has 4,860 points. The directions' energies are summed on it by tetrahedra, which have no smearing but converge more slowly with the k-mesh. The density, the spin and orbital moments and the elements' shares have a Gaussian smearing of 0.1 eV. The PAW data and the cutoff, of 561 eV, are the defaults of the DFT code.", "The remaining notes are on the crystal's structure and ground state.", "The crystal's relaxation moved far from the starting structure."]}, "run_times": {"this_property": ["r²SCAN single point (12 atoms, 180 k-points, spin-polarised): 37 s on 8 vCPUs (Intel Xeon).", "NumPy and SciPy, dipolar sum over the spin density: 7 s on 8 vCPUs (Intel Xeon).", "r²SCAN single point with force-theorem magnetic anisotropy, continued from the converged state, 2 runs (12 atoms, 180 k-points, spin-polarised): 5.5 min (1,440-point k-mesh for the non-self-consistent bands) and 12 min (4,860-point k-mesh for the non-self-consistent bands) on 8 vCPUs (Intel Xeon).", "Together these used 2.5 vCPU-hours."]}}